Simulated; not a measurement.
{"formula": "BiSbO4", "space_group": "C2/c", "property": "point defect", "of": {"defect": "interstitial H"}, "method": {"name": "HSE06 supercell at one k-point, with the atoms held where r²SCAN left them after a search in PBEsol, and corrected for its size", "program": "VASP 6.6.1, with our DFT code for the band gap and the permittivities, and pydefect 0.10.1 for the correction", "known_error": "This sort of defect wasn't checked systematically, but donors' levels deeper than 0.1 eV were 0.3 eV from measured ones on average, and anion vacancies' 0.5 eV."}, "notes": ["Charges from +1 to −1 were calculated, in a supercell of 60 atoms whose images lie 9.5 Å apart. There, at one mean-value k-point, away from Γ, VASP relaxed twelve defect structures with PBEsol, and then, with r²SCAN, the best at each charge that the defect held. A relaxation stops, often at its first step in the second functional, once it is predicted to gain under 4 meV more in the first or 8 meV in the second, and that gain is counted. One that runs out of steps may have up to 50 meV left. The size correction (after Kumagai and Oba) uses a static permittivity of 15 to 25 by axis.", "Only its likeliest places were calculated, so a lower one may have been missed. Only the nearest neighbours are listed, so longer bonds may be left out.", "In such a compound of Bi, HSE06's gap may be too wide as well as too narrow, and the levels' depths err with it.", "The remaining notes are on the crystal's structure and ground state.", "With spin–orbit coupling a gap in r²SCAN is usually too narrow, so it needn't be nearer the real one than the gap without."], "caution": "Some of these results are doubtful; see the notes after them.", "structure": {"cell": {"a": 12.056, "b": 4.917, "c": 5.507, "beta": 104.96}, "sites": [["Bi", "4e", 0, 0.2379, 0.25], ["Sb", "4c", 0.25, 0.25, 0], ["O", "8f", 0.0963, 0.0921, 0.9614], ["O", "8f", 0.1879, 0.4599, 0.6828]], "relaxed_in": "r²SCAN", "starting_structure": "a measured one from the Crystallography Open Database"}, "values": {"host_band_gap_eV": 4.29, "stable_charges": null, "transition_levels": [{"charges": "+1/-1", "above_valence_band_eV": null, "below_conduction_band_eV": null}]}, "ground_state": {"method": "r²SCAN", "program": "our DFT code", "energy_above_hull_meV_per_atom": 0, "magnetic_order": "none"}, "notes_on_the_results": {"notes": ["VASP then ran HSE06 on four of the defect's structures and on the perfect cell, with the atoms held. Those are the states that were stable in r²SCAN or might become so, and the hybrid hasn't tested any other charge. The valence-band top is the perfect cell's highest level, moved by r²SCAN's step from its k-point to the true top, and the gap of 4.3 eV is HSE06's by our DFT code. These values leave out spin–orbit coupling, which narrows the ground state's gap by 0.19 eV.", "As the Fermi level rises through the gap, the defect's charge seems to go from +1 to −1. (+1/−1) isn't settled: at a charge of 0, the study in r²SCAN, with self-interaction taken out, traps its electron, and the hybrid binds it less than that study does, and by under 0.6 eV if at all, on a structure from that study. Whatever that state's energy, the charges +1 and −1 cross 4.07 eV above the valence-band top and 0.22 eV below the conduction-band bottom, so the donor level is at least that deep. The charge of −1 may not be stable at all, since the state at a charge of 0 may lie lower.", "Counting from the valence-band top, the study from r²SCAN's energies, in the same gap, has (+1/0) at 3.92 eV; (0/−1) unsettled at 4.27 eV. That study's energy at a charge of 0 isn't plain r²SCAN's, whose self-interaction tends to spread a carrier. The trapped electron's energy is taken from its orbital, as calculated in the same structure without that carrier. Not all of that study's levels are settled.", "At a charge of +1, it has 1 O at 1.02 Å. At a charge of −1, it has 2 O at 1.14 to 1.29 Å.", "With self-interaction taken out, the study in r²SCAN traps an electron 0.38 eV from the conduction-band bottom, at a charge of 0. Methods can differ by half an eV or more on such a carrier, even on one structure.", "In r²SCAN the lowest state at a charge of −1 came from the proton's own structure, and lies 0.18 eV below the best from the other starting structures.", "These further numbers aren't settled. A state at a charge of 0 isn't counted, since a carrier is bound less than in r²SCAN with its self-interaction taken out. If it is counted, then by HSE06's own states, at +1, 0 and −1, the metastable (+1/0) lies 0.02 eV below the conduction-band bottom.", "The remaining notes are on the crystal's structure and ground state.", "Without spin–orbit coupling, a wide gap in r²SCAN of an oxide of Bi is typically within about 10% of the measured edge of absorption."]}, "run_times": {"this_property": ["Our DFT code, r²SCAN single point (12 atoms, 60 k-points): 7 s on 4 vCPUs (AMD EPYC).", "Our DFT code, HSE06 single point with band energies (12 atoms, 48 k-points, bands at 1 k-point): 37 s on 16 vCPUs (AMD EPYC).", "Our DFT code, r²SCAN single point with band energies (12 atoms, 120 k-points, bands at 4 k-points): 11 s on 4 vCPUs (AMD EPYC).", "Our DFT code, r²SCAN DFPT Γ-point phonons, permittivity and Born charges with their ground state (12 atoms, 60 k-points, further k-points of its own for the field's response): 15 s on 16 vCPUs (AMD EPYC).", "pydefect, finite-size charge corrections, 23 runs: 2 to 3 s each on 4 vCPUs (AMD EPYC), summing to 56 s.", "Its runs, timed or not, include those on the perfect crystal, and the semilocal search for the defect's structures."]}}